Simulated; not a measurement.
{"formula": "YZr2Co3", "space_group": "P4/mmm", "property": "orbital make-up of the electronic states", "method": {"name": "r²SCAN, with Löwdin's projections of the states", "program": "our DFT code", "known_error": "In our tests on 61 crystals, our DFT code and VASP agreed within 0.05 eV on a centre and 1 point on a share nine times in ten, but another choice of orbitals often changes a share by 10 to 60% of itself, and typically moves a centre by 0.1 eV, or by 0.3 for an early metal's d and 0.7 for a metal's p."}, "notes": ["Our DFT code projects the states on free atoms' orbitals, made orthogonal by Löwdin's method, and our own script averages over energy, so counts and shares are approximate.", "A shell's centre is the mean energy of the middle 80% of its filled states, over all its element's atoms, and its marks are the means around their 10% and 90% points. Its count includes its share of the bonds, so a formally empty shell has one too.", "Energies are from the Fermi level, and states are counted down to −12 eV, or −17 for Y 4d and Zr 4d. A shell may have gaps between its marks, so its centre is a mean and needn't be a level. Weight in a distant band can pull a mark far out, and the centre too.", "Densities of states are of both spins, and are converged to about 5%, except beside narrow peaks and in dips. Those at the Fermi level are averaged over about 0.1 eV, so beside a steep edge they take in its tail.", "The rest of the states lies in shells that aren't named, such as most elements' outer s, or in no orbital, as between the atoms. Most metals' empty p shells aren't projected on, so their neighbours' counts and shares take in part of that weight.", "The d shell of Y is wide enough to take in part of the neighbours' states, so its weight in the filled states and at the Fermi level can be too high.", "The remaining notes are on the crystal's structure and ground state.", "r²SCAN can give a metal moments that are too large, or that the real one lacks, and can choose the wrong order."], "values": {"filled_shells": {"Y 4d": {"electrons_per_atom": 2.3, "centre_eV": -1.95, "lower_mark_eV": -3.8, "upper_mark_eV": -0.5}, "Zr 4d": {"electrons_per_atom": 3.2, "centre_eV": -2.33, "lower_mark_eV": -4.0, "upper_mark_eV": -0.7}, "Co 3d": {"electrons_per_atom": 7.8, "centre_eV": -2.17, "lower_mark_eV": -3.4, "upper_mark_eV": -1.1}}, "states_at_the_fermi_level_per_eV_per_atom": 0.38, "mean_states_per_eV_per_atom_in_ranges_from_the_fermi_level": {"−1.5 to 0 eV": 1.02, "−0.3 to 0 eV": 0.44, "0 to 0.3 eV": 0.42, "0 to 1.5 eV": 0.83}, "shares_at_the_fermi_level_percent": {"Zr 4d": 36, "Co 3d": 20, "Y 4d": 15, "the rest": 29}, "states_at_the_fermi_level_per_eV_per_atom_of_its_element": {"Y 4d": 0.35, "Zr 4d": 0.41, "Co 3d": 0.15}}, "structure": {"cell": {"a": 3.254, "c": 9.873}, "sites": [["Y", "1a", 0, 0, 0], ["Zr", "2g", 0, 0, 0.3372], ["Co", "1d", 0.5, 0.5, 0.5], ["Co", "2h", 0.5, 0.5, 0.192]], "relaxed_in": "r²SCAN", "starting_structure": "a calculated one from the Alexandria database"}, "ground_state": {"method": "r²SCAN", "program": "our DFT code", "energy_above_hull_meV_per_atom": 0, "magnetic_order": "ferromagnetic"}, "notes_on_the_results": {"notes": ["Within 1.5 eV of the Fermi level the density of states, per eV and atom and averaged over about 0.1 eV, is highest (1.89) at −1.20 eV. Within 1.5 eV of the Fermi level it is lowest (0.37) at +0.05 eV."]}, "run_times": {"this_property": ["Our DFT code, r²SCAN single point with density of states (6 atoms, 484 k-points, 2,800-point k-mesh for the density of states, spin-polarised): 24 s on 16 vCPUs (AMD EPYC)."]}}